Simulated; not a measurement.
{"formula": "BAs", "space_group": "F-43m", "property": "point defect", "of": {"defect": "B on As's site"}, "method": {"name": "r²SCAN supercell at one k-point, searched from several starting structures in PBEsol, corrected for its size, and set against HSE06's band edges, with the energies of the states that are stable or nearly so from a larger supercell of 128 atoms", "program": "VASP 6.6.1, with our DFT code for the band edges and the permittivity, and pydefect 0.10.1 for the correction", "known_error": "This sort of defect wasn't checked systematically, but donors' levels deeper than 0.1 eV were 0.4 eV from measured ones on average, and anion vacancies' 0.6 eV; formation energies were 0.5 eV off for Schottky and Frenkel pairs, nearly all in halides, and a like calculation of neutral oxygen vacancies was 0.8 eV off; those tests had no larger supercell."}, "notes": ["Charges from 0 to −2 were calculated, in a supercell of 54 atoms whose images lie 10.1 Å apart. There, at one mean-value k-point, away from Γ, VASP relaxed six defect structures with PBEsol, and then, with r²SCAN, the best at each charge that the defect held. A relaxation stops, often at its first step in the second functional, once it is predicted to gain under 4 meV more in the first or 8 meV in the second, and that gain is counted. One that runs out of steps may have up to 50 meV left. The size correction (after Kumagai and Oba) uses a static permittivity of 9.4.", "The remaining notes are on the crystal's structure and ground state.", "The gap in r²SCAN is typically 20 to 30% too narrow, by our tests."], "caution": "Some of these results are doubtful; see the notes after them.", "values": {"host_band_gap_eV": 1.83, "stable_charges": [0, -1, -2], "further_charges_may_be_stable": true, "transition_levels": [{"charges": "0/-1", "above_valence_band_eV": 0.28, "below_conduction_band_eV": 1.55, "kind": "probably a shallow acceptor"}, {"charges": "-1/-2", "above_valence_band_eV": 0.56, "below_conduction_band_eV": 1.28}], "formation_energy_with_fermi_level_at_valence_band_top_eV": {"0": 3.23, "-1": 3.5, "-2": 4.06}, "formation_energy_with_fermi_level_in_mid_gap_eV": 2.23, "growth_for_these_energies": {"favours_the_defect": "most", "chemical_potentials_from_elements_at_0_K_eV": {"B": -0.24, "As": 0.0}, "in_equilibrium_with": ["the phases into which the crystal would decompose, in its place", "solid B₆As from the Materials Project"]}, "unpaired_electrons": {"0": 0, "-1": 1, "-2": 0}}, "structure": {"cell": {"a": 4.784}, "sites": [["B", "4a", 0, 0, 0], ["As", "4c", 0.25, 0.25, 0.25]], "relaxed_in": "r²SCAN", "starting_structure": "a measured one from the Crystallography Open Database"}, "ground_state": {"method": "r²SCAN", "program": "our DFT code", "energy_above_hull_meV_per_atom": 19, "magnetic_order": "none"}, "notes_on_the_results": {"notes": ["Aligned by the mean electrostatic potential, HSE06's valence-band top lies 0.30 eV below r²SCAN's, and its conduction-band bottom 0.16 eV above r²SCAN's, whose gap is 1.38 eV with the supercell's settings. Unless it is said below, a deep level stays put while those edges move, so its depth changes by that edge's shift.", "With r²SCAN, VASP also relaxed the states that are stable or nearly so in a larger supercell, of 128 atoms whose images lie 13.5 Å apart, and corrected them likewise. That changed their energies by +0.07 eV at 0, +0.03 eV at −1 and −0.04 eV at −2. The results include those changes, while the structures, the relaxation that follows a capture and any other state's energy are the first cell's. Counting from the valence-band top, the first cell alone gave (0/−1) at 0.31 eV; (−1/−2) at 0.62 eV.", "At a charge of 0 and −1 the hole has a wide orbital made of the band's own states, so that hole's energy is counted from the valence-band top, and moves with it from r²SCAN to HSE06.", "At a charge of −2, it has 4 B at 1.82 Å, where As had 4 B at 2.07 Å. At a charge of −1, with one unpaired electron and 34% of the atoms' spin on four B and two As, it has 4 B at 1.80 to 1.84 Å, where As had 4 B at 2.07 Å. At a charge of 0, it has 4 B at 1.78 to 1.89 Å, where As had 4 B at 2.07 Å.", "These energies put the crystal 19 meV per atom above its competing phases of other formulas, which is within the functional's error, so it is taken as level with them, which narrows the chemical potentials' range or fixes them.", "The following capture's numbers are only for information, and aren't settled, since a carrier has a wide orbital, which so small a cell confines. At a charge of −1 the defect can capture an electron from the conduction-band bottom, which frees 1.28 eV. The atoms then move, by 0.4 amu^½ Å in mass-weighted distance, and give 0.08 eV to phonons, so the emission peaks at 1.20 eV. They relax too little within the cell for the phonons' energy to be told from noise, but by a classical estimate the band is 0.15 eV wide at half its height at 300 K. As it came, that energy is 86 meV, for a Huang–Rhys factor of 0.9, which is only for information. The two states' parabolas cross 4.5 eV up, which is the classical barrier to capture without light. Any error in HSE06's gap passes into these energies.", "No run was made at a positive charge, since the search stops where PBEsol shows no level of the defect's own for more holes, so such a state isn't ruled out.", "The level (0/−1) is probably shallow, since nearly all of its depth is the correction for the cell's size. Only the nearest neighbours are listed, so longer bonds may be left out."]}, "run_times": {"this_property": ["Our DFT code, r²SCAN single point (2 atoms, 7×7×7 k-mesh): 3 s on 4 vCPUs (AMD EPYC).", "Our DFT code, HSE06 single point with band energies (2 atoms, 8×8×8 k-mesh, bands at 2 k-points): 8 s on 16 vCPUs (AMD EPYC).", "Our DFT code, r²SCAN single point with band energies (2 atoms, 9×9×9 k-mesh, bands at 4 k-points): 4 s on 4 vCPUs (AMD EPYC).", "Our DFT code, r²SCAN DFPT Γ-point phonons, permittivity and Born charges with their ground state (2 atoms, 7×7×7 k-mesh, 7×7×7 k-mesh for the density and further k-points of its own for the field's response): 9 s on 4 vCPUs (AMD EPYC).", "pydefect, finite-size charge corrections, 9 runs: 2 to 3 s each on 4 vCPUs, summing to 22 s.", "Its runs, timed or not, include those on the perfect crystal, and any on an element, but not those behind its hull of competing phases."]}}